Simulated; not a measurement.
{"formula": "MgHgSi2As4", "space_group": "I-4", "property": "surface energy and band edges", "of": {"face": "(1 0 1)", "terminations": ["As, with Si at 0.46 Å and As at 1.14 Å beneath it as cut", "Hg, with As at 0.66 Å beneath it as cut"]}, "method": {"name": "r²SCAN on a slab", "program": "dft"}, "notes": ["The cut breaks 5.5 Hg–As (2.66 Å), 2.7 Mg–As (2.60 Å) and 2.7 Si–As (2.36 Å) bonds per nm², for the two new faces together.", "The slab's two sides differ, so its energy and stress are their means, and any pair of numbers is in the order of the terminations.", "The slab is bare and stoichiometric. A learned potential (PET-OMat) chose its cut.", "The values leave out spin–orbit coupling."], "caution": "Some of these results are doubtful; see the notes after them.", "structure": {"cell": {"a": 5.901, "c": 10.878}, "sites": [["Mg", "2a", 0, 0, 0], ["Hg", "2c", 0, 0.5, 0.25], ["Si", "2b", 0, 0, 0.5], ["Si", "2d", 0, 0.5, 0.75], ["As", "8g", 0.2115, 0.2543, 0.6225]], "relaxed_in": "r²SCAN", "starting_structure": "a calculated one from the Open Quantum Materials Database", "slab": {"atoms": 32, "thickness_A": 20.7, "surface_cell": {"a": 5.9, "b": 6.86, "gamma": 115.5}}}, "values": {"mean_surface_energy_J_per_m2": null, "ionisation_energy_eV": null, "electron_affinity_eV": null}, "ground_state": {"method": "r²SCAN", "program": "dft", "energy_above_hull_meV_per_atom": 17, "magnetic_order": "none"}, "notes_on_the_results": {"notes": ["As cut, the slab has an electric field inside, from a polar cut or from charge that passes between its sides, and it wasn't relaxed. Another termination of this face needn't have one. Such a field tilts a slab's levels, and makes its energy depend on its thickness. So its figures are unreliable, and none is given as a value.", "The remaining notes are on the crystal's structure and ground state.", "Without spin–orbit coupling, a narrow gap in r²SCAN of a compound of Sb, Te, Hg or Tl can be too wide as well as too narrow."], "on_the_method": {"known_error": "None applies, since it gives no value."}}, "run_times": {"this_property": ["The learned potential PET-OMat, first guess at the structure, which DFT may not use (8 atoms): 12 s on 4 vCPUs (AMD EPYC).", "The learned potential PET-OMat, screening and relaxations of candidate slabs, 3 runs (at most 128 atoms): from 80 s (1 face) to 7.4 min (14 faces) on 16 vCPUs, summing to 11 min.", "r²SCAN single point, 25 runs: from 16 s (40 atoms, 9 k-points, cell with vacuum) to 3.4 min (64 atoms, 48 k-points, cell with vacuum) on 16 vCPUs (AMD EPYC), summing to 27 min.", "r²SCAN single point, 7 runs: from 12 s (8 atoms, 60 k-points) to 36 s (24 atoms, 9 k-points, cell with vacuum) on 4 vCPUs, summing to 2.4 min.", "r²SCAN relaxation in a fixed cell (24 atoms, 9 k-points, cell with vacuum, 6 steps): 2.3 min on 4 vCPUs (Intel Xeon Platinum 8375C).", "r²SCAN relaxation in a fixed cell, 8 runs (cell with vacuum): from 43 s (48 atoms, 4 k-points, 10 steps) to 5.3 min (64 atoms, 24 k-points, 12 steps) on 16 vCPUs (AMD EPYC), summing to 16 min.", "r²SCAN single point with band energies, 3 runs (cell with vacuum): from 48 s (40 atoms, 9 k-points, bands at 20 k-points) to 3.3 min (64 atoms, 15 k-points, bands at 22 k-points) on 16 vCPUs (AMD EPYC), summing to 6.0 min.", "r²SCAN single point with band energies, 2 runs (8 atoms, bands at 1 k-point): 8 s (4×4×4 k-mesh) and 10 s (75 k-points) on 4 vCPUs (AMD EPYC).", "HSE06 single point with band energies (8 atoms, 75 k-points, bands at 3 k-points): 25 s on 16 vCPUs (AMD EPYC).", "HSE06 single point, 4 runs (cell with vacuum): from 30 s (24 atoms, 4 k-points) to 3.3 min (48 atoms, 6 k-points) on 16 vCPUs (AMD EPYC), summing to 8.1 min.", "Together these used 18 vCPU-hours.", "These runs were for 6 cuts of its faces together."]}}